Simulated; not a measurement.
{"formula": "CaMg3(CO3)4", "space_group": "R32", "property": "point defect", "of": {"defect": "interstitial H"}, "method": {"name": "r²SCAN supercell at one k-point, searched from several starting structures in PBEsol, corrected for its size, and set against HSE06's band edges", "program": "VASP 6.6.1, with our DFT code for the band edges and the permittivity, and pydefect 0.10.1 for the correction", "known_error": "Hydrogen's levels were 0.07 eV from measured ones on average in eight semiconductors, though in wide gaps it came out deep where a shallow state is also seen; formation energies were 0.5 eV off for Schottky and Frenkel pairs, nearly all in halides, and a like calculation of neutral oxygen vacancies was 0.8 eV off."}, "notes": ["Charges from +1 to −1 were calculated, in a supercell of 80 atoms whose images lie 9.5 Å apart. There, at one mean-value k-point, away from Γ, VASP relaxed eleven defect structures with PBEsol, and then, with r²SCAN, the best at each charge that the defect held. A relaxation stops, often at its first step in the second functional, once it is predicted to gain under 4 meV more in the first or 8 meV in the second, and that gain is counted. One that runs out of steps may have up to 50 meV left. The size correction (after Kumagai and Oba) uses a static permittivity of 7.8 to 8.5 by axis.", "Only its likeliest places were calculated, so a lower one may have been missed. Only the nearest neighbours are listed, so longer bonds may be left out. HSE06 often makes so wide a gap too narrow, by a few tenths of an eV or, in the widest, by over 2 eV, so levels may lie further from one edge or both than is given, and one just inside the true gap may be missed. The edges' error also passes into the formation energies of charged states, and of those with a shallow or localised carrier.", "The remaining notes are on the crystal's structure and ground state.", "The gap in r²SCAN is typically 20 to 30% too narrow, by our tests."], "structure": {"cell": {"a": 9.507, "c": 7.773}, "sites": [["Ca", "3a", 0, 0, 0], ["Mg", "9d", 0.5438, 0, 0], ["C", "3b", 0, 0, 0.5], ["C", "9e", 0.4553, 0, 0.5], ["O", "9e", 0.5909, 0, 0.5], ["O", "9e", 0.8649, 0, 0.5], ["O", "18f", 0.0106, 0.2088, 0.1826]], "relaxed_in": "r²SCAN", "starting_structure": "a measured one from the Crystallography Open Database"}, "values": {"host_band_gap_eV": 7.04, "stable_charges": [1, -1], "transition_levels": [{"charges": "+1/-1", "above_valence_band_eV": 3.68, "below_conduction_band_eV": 3.35}], "formation_energy_with_fermi_level_at_valence_band_top_eV": {"+1": -1.51, "-1": 5.85}, "formation_energy_with_fermi_level_in_mid_gap_eV": 2.0, "growth_for_these_energies": {"favours_the_defect": "most", "chemical_potentials_from_elements_at_0_K_eV": {"H": -0.71}, "in_equilibrium_with": ["H₂ gas at 1000 K and 1 bar"]}}, "ground_state": {"method": "r²SCAN", "program": "our DFT code", "energy_above_hull_meV_per_atom": 5, "magnetic_order": "none"}, "notes_on_the_results": {"notes": ["Aligned by the mean electrostatic potential, HSE06's valence-band top lies 0.93 eV below r²SCAN's, and its conduction-band bottom 0.46 eV above r²SCAN's, whose gap is 5.64 eV with the supercell's settings. Unless it is said below, a deep level stays put while those edges move, so its depth changes by that edge's shift.", "The level (+1/−1) takes more than one electron at once (negative U), and there the charge 0 lies 1.06 eV higher.", "At a charge of +1, it has 1 O at 1.08 Å. At a charge of −1, it has 1 C at 1.10 Å.", "With the Fermi level at the valence-band top, the formation energy is 3.23 eV at a charge of 0. By these runs that charge is never stable.", "H₂ is taken as no richer than at 1000 K and 1 bar, and all else is at 0 K. Steam and hydrogen's other gaseous compounds are counted only as solids at 0 K, so in a crystal that hydrogen reduces easily the true formation energy is higher. With the Fermi level less than 1.51 eV above the valence-band top, or less than 1.18 eV below the conduction-band bottom, its energy is below zero, so it would form until it had pushed the Fermi level back."]}, "run_times": {"this_property": ["Our DFT code, r²SCAN single point (20 atoms, 54 k-points): 12 s on 4 vCPUs (AMD EPYC).", "Our DFT code, HSE06 single point with band energies (20 atoms, 3×3×3 k-mesh, bands at 4 k-points): 36 s on 16 vCPUs (AMD EPYC).", "Our DFT code, r²SCAN single point with band energies (20 atoms, 100 k-points, bands at 4 k-points): 14 s on 4 vCPUs (AMD EPYC).", "Our DFT code, r²SCAN DFPT Γ-point phonons, permittivity and Born charges with their ground state (20 atoms, 54 k-points, further k-points of its own for the field's response): 31 s on 16 vCPUs (AMD EPYC).", "pydefect, finite-size charge corrections, 11 runs: 2 s each on 4 vCPUs (Intel Xeon), summing to 22 s.", "Its runs, timed or not, include those on the perfect crystal, and any on an element, but not those behind its hull of competing phases."]}}